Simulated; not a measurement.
{"property": "hyperfine couplings of a paramagnetic defect, as ESR and ENDOR would see them", "host": "4H-SiC", "formula": "SiC", "defect": "vanadium (V, which isn't a vacancy) on a site of Si next to an interstitial C", "symbol": "V_Si–C_i", "charge": 2, "spin_S": "1/2", "lies_on": "the quasi-cubic site of Si", "method": "Every coupling is calculated by DFT, and not measured, in the plane-wave PAW program VASP 6.6.1 (a patched build), with the tensors as in Szász, Hornos, Marsman and Gali (Phys. Rev. B 88, 075202). Each is under its method's name: the screened hybrid HSE06; DD-PBE0, an unscreened hybrid with a share of 1/ε∞ = 0.151 of exact exchange (with ε∞ from r²SCAN in our DFT code); the meta-GGA r²SCAN; or the GGA PBEsol. With less exact exchange a trapped carrier tends to spread further. The cell has 160 sites, on r²SCAN's lattice from our DFT code, with the Γ point alone, a cutoff of 400 eV and the PAW files C, Si_GW and V_pv. The starting structure and the spin came from an earlier search over sites, shapes and spins, in r²SCAN and HSE06 in our DFT code. HSE06 relaxed it at that spin, aiming at forces under 0.05 eV/Å. Each method was then made self-consistent at that one structure and spin, from HSE06's orbitals. To show the one k-point's error, which is probably smaller in the hybrids, PBEsol was also run on a 2×2×2 Monkhorst–Pack mesh. The contact term includes VASP's perturbative term for the core's polarisation at C and V, which VASP finds with a GGA's potential in every method. It leaves out the frozen core's polarisation at Si. The calculation is scalar-relativistic, with no spin–orbit coupling, and so has no g shift and no orbital term. It has no vibrations either. Nuclear spins, moments and abundances are from EasySpin's table, after Stone (IAEA INDC(NDS)-0658 and 0650). For V the quadrupole moment is from Stone's later table (INDC(NDS)-0833).", "lab_check": "For transition-metal guests' own nuclei, the method missed its check against 28 measured couplings: HSE06's median error in a coupling's size was 39%, with 8 within 30%. DD-PBE0's was 39%, r²SCAN's 51% and PBEsol's 48%. Even the 16 d³ and d⁵ ions of V to Fe, which have little orbital moment, were all too small in size in HSE06, by 30 to 57%. The 5 d⁷ and d⁸ ions of Co, Ni and Cu, whose orbital term is left out, were all too large, by 15 to 216%. For nuclei other than transition-metal guests' own, the method passed its check against 73 measured couplings of 45 centres: HSE06's median error in a coupling's size was 7%, with 65 within 30%. DD-PBE0's was 7%, r²SCAN's 10% and PBEsol's 19%. HSE06's median error in 16 measured quadrupole couplings' sizes was 8%, and 58 of 71 centres had the point group of their source's model. Signs weren't checked, and many of the measured values were read from abstracts or from others' tables. Another 8 measured centres have no finished calculation.", "known_error": "In tests in HSE06 on a few centres, the largest coupling of the atom with the most spin changed by up to 7% in a cell twice as large (5 centres, in SiC, AlN, Si₃N₄ and HfO₂), by up to 3% with a higher cutoff and finer grids (9 centres), and by under 1% when relaxed further (10). In the first two of those tests, weaker couplings changed by up to 11% and 6%. All of those were at the Γ point. For five more centres in smaller cells of InGaZnO₄, In₂O₃ and ZnO, three of them at a mean-value point, the higher cutoff and finer grids changed none by over 4%. In narrower gaps the spin reaches further, and the errors are larger: for Se⁺ in Si, in PBEsol, 512 sites on a mesh changed the nearest Si's coupling by about 20%, and a weaker one by over a factor of two. Each PAW file was tested on a few small radicals or free ions, against all-electron X2C in PySCF in the same functional, with the coupling's operator by our own code. Each isotope below has VASP's error in a for the worst test with s-like spin, and for the worst with pure p or d spin, whose a comes from polarisation alone, where there was such a test. Those errors are percentages of the all-electron HSE06 value, and a positive one lies on the side away from zero. With p or d spin, much of r²SCAN's and PBEsol's difference from HSE06 in a is this error in the core's treatment, so b and the atoms' spins compare the functionals more fairly. The field gradients weren't tested in that way. Quadrupole couplings of B, Zn, Ga, Ge and In may be somewhat off. Searching 61 defects again, with three times the random moves, found a lower state at 7 of their 183 stable charges (4%).", "definitions": "Couplings are for H = S·A·I, with the state's whole spin S, and include the sign of the isotope's magnetic moment. The isotropic part a is the contact term. The axial part b is half of the dipolar principal value of largest size, so an axial tensor has a + 2b along its axis and a − b across it. At g = 2, 28.0 MHz splits a line by 1 mT. Vzz is the electric field gradient's principal value of largest size, and η is |Vxx − Vyy|/|Vzz|. In the methods other than HSE06, b and Vzz are from the principal values whose axes lie nearest to HSE06's. An atom's spin is the net spin, in electrons, of all the space that is nearer to it than to any other atom, so a vacancy's is shared among its neighbours. The parts by angular momentum are those within its PAW sphere, which misses much of a diffuse orbital and can take in some of a neighbour's. Places are in Å from the defect's middle. They and the axes are in the Cartesian frame of the primitive cell below. A small v is a vacancy.", "notes": ["In DD-PBE0, HSE06, PBEsol, PBEsol on the mesh and r²SCAN VASP's core term at a nucleus of V was far from what its d spin would give, or differed too much between the methods, so that contact term isn't given.", "Spin lies in the d shell of V. Except in high-spin d⁵ and octahedral d³, the missing orbital term can change its couplings by up to a factor of three, or even their sign."], "structure_in_HSE06": {"in_words": "One V lies between the sites, with 5 C at 1.78 to 2.13 Å and 3 Si at 2.47 to 2.56 Å. One C lies 0.85 Å from a 4-fold site of Si, with 2 C at 1.44 to 1.46 Å and 1 V at 1.78 Å. Those two atoms are 1.78 Å apart.", "atoms_as_element_x_y_z_spin": ["V -0.39 0.22 -0.77 0.43", "C 0.39 -0.22 0.77 0.19", "C -0.02 0.01 2.12 0.04", "C 1.37 -0.79 -0.14 0.06", "C -0.21 2.09 -0.50 0.02", "C -1.92 -0.86 -0.50 0.02", "C -0.22 0.13 -2.85 0.00", "Si -0.20 2.07 -2.40 0.01", "Si -1.89 -0.86 -2.40 0.01", "Si 1.38 -0.79 -2.32 0.00", "Si 1.46 1.00 2.80 0.01", "Si -0.14 -1.76 2.80 0.01"]}, "spin_on_all_atoms_by_element": {"HSE06": {"C": 0.42, "Si": 0.15, "V": 0.43}, "DD-PBE0": {"C": 0.47, "Si": 0.16, "V": 0.37}, "r²SCAN": {"C": 0.51, "Si": 0.16, "V": 0.33}, "PBEsol": {"C": 0.53, "Si": 0.18, "V": 0.29}, "PBEsol on the mesh": {"C": 0.52, "Si": 0.18, "V": 0.3}}, "isotopes": {"⁵¹V": {"I": "7/2", "γ/2π_MHz/T": 11.213, "Q_barn": -0.052, "natural_abundance_percent": 99.75, "tests_on_radicals": {"with pure d spin": {"all_electron_a_in_HSE06_MHz": -278, "VASP's_error_percent": {"HSE06": 1, "PBEsol": 5}}}}, "¹³C": {"I": "1/2", "γ/2π_MHz/T": 10.708, "natural_abundance_percent": 1.07, "tests_on_radicals": {"with s-like spin": {"all_electron_a_in_HSE06_MHz": 288, "VASP's_error_percent": {"HSE06": 1, "r²SCAN": 9, "PBEsol": 5}}, "with pure p spin": {"all_electron_a_in_HSE06_MHz": 83.2, "VASP's_error_percent": {"HSE06": 5, "r²SCAN": 40, "PBEsol": 19}}, "VASP's_error_in_b_in_HSE06_percent": 3}}, "²⁹Si": {"I": "1/2", "γ/2π_MHz/T": -8.465, "natural_abundance_percent": 4.6832, "tests_on_radicals": {"with s-like spin": {"all_electron_a_in_HSE06_MHz": -416, "VASP's_error_percent": {"HSE06": 1, "r²SCAN": -5, "PBEsol": 2}}, "with pure p spin": {"all_electron_a_in_HSE06_MHz": -145, "VASP's_error_percent": {"HSE06": 3, "r²SCAN": -15, "PBEsol": 8}}, "VASP's_error_in_b_in_HSE06_percent": -1}}}, "about_the_shells": "No symmetry was imposed on the runs. The approximate point group has those of the crystal's operations that keep the nearby atoms within 0.07 Å (0.2 Å in a flexible network, if its bonds match), and the main spins and their couplings within 15%, in HSE06 or on a mesh if one was run. Spins and tensors are averaged over it, since the supercell and its k-point often have less symmetry than the defect. Where they split like nuclei by more than that, the group found is too low. A shell is the nuclei of one element that lie about as far from the defect's middle and whose principal values match within about 5% of the largest, by symmetry or by chance. Its values are their mean, and its place, neighbours and axis are those of one of them. Only the defect's own atoms, those with the most spin and the most strongly coupled are given, and none that lies nearly as close to the defect's image in the next cell. The values are for one frozen structure, whose spin can be gathered on fewer atoms than ESR finds. A real centre that hops or tunnels between like distortions shows their average, and one on another of the host's sites may differ.", "approximate_point_group": "Cs", "shells": [{"nucleus": "⁵¹V", "count": 1, "role": "the defect's own and the one with the most spin in HSE06", "place_Å": "-0.39 0.22 -0.77", "neighbours": "5 C at 1.78 to 2.13 Å and 3 Si at 2.47 to 2.56 Å", "spin_on_each_atom": {"HSE06": 0.428, "DD-PBE0": 0.366, "r²SCAN": 0.33, "PBEsol": 0.29, "PBEsol on the mesh": 0.296}, "spin_in_its_sphere_in_HSE06": {"s": 0.001, "p": 0.004, "d": 0.432}, "axial_b_MHz": {"HSE06": -41.2, "DD-PBE0": -36.4, "r²SCAN": -30.4, "PBEsol": -29.5, "PBEsol on the mesh": -30.1}, "axis_of_b_in_HSE06": "-0.52 0.30 0.80", "quadrupole_coupling_eQVzz/h_MHz": {"HSE06": -12.7, "DD-PBE0": -12.4, "r²SCAN": -12.0, "PBEsol": -12.1, "PBEsol on the mesh": -12.3}, "η_in_HSE06": 0.39}, {"nucleus": "¹³C", "count": 1, "role": "the defect's own", "place_Å": "0.39 -0.22 0.77", "from_the_nearest_atom_with_the_most_spin_Å": 1.78, "neighbours": "2 C at 1.44 to 1.46 Å and 1 V at 1.78 Å", "spin_on_each_atom": {"HSE06": 0.192, "DD-PBE0": 0.206, "r²SCAN": 0.243, "PBEsol": 0.196, "PBEsol on the mesh": 0.2}, "spin_in_its_sphere_in_HSE06": {"s": 0.006, "p": 0.097}, "isotropic_a_MHz": {"HSE06": 20.1, "DD-PBE0": 20.4, "r²SCAN": 51.7, "PBEsol": 15.0, "PBEsol on the mesh": 15.3}, "core's_part_of_a_in_HSE06_MHz": -20.8, "axial_b_MHz": {"HSE06": 18.7, "DD-PBE0": 20.3, "r²SCAN": 25.9, "PBEsol": 19.4, "PBEsol on the mesh": 19.8}, "principal_values_in_HSE06_MHz": [57.6, 3.83, -1.03], "axis_of_b_in_HSE06": "0.50 0.87 0.00"}, {"nucleus": "²⁹Si", "count": 2, "place_Å": "3.00 0.14 0.28", "from_the_nearest_atom_with_the_most_spin_Å": 3.55, "neighbours": "4 C at 1.86 to 1.92 Å", "spin_on_each_atom": {"HSE06": 0.031, "DD-PBE0": 0.032, "r²SCAN": 0.033, "PBEsol": 0.032, "PBEsol on the mesh": 0.032}, "spin_in_its_sphere_in_HSE06": {"s": 0.006, "p": 0.017, "d": 0.004}, "isotropic_a_MHz": {"HSE06": -55.3, "DD-PBE0": -57.5, "r²SCAN": -64.5, "PBEsol": -59.1, "PBEsol on the mesh": -55.3}, "axial_b_MHz": {"HSE06": -6.14, "DD-PBE0": -6.11, "r²SCAN": -6.07, "PBEsol": -5.64, "PBEsol on the mesh": -5.88}, "principal_values_in_HSE06_MHz": [-67.6, -49.2, -49.1], "axis_of_b_in_HSE06": "0.82 0.44 0.37"}, {"nucleus": "²⁹Si", "count": 2, "place_Å": "1.37 2.80 0.22", "from_the_nearest_atom_with_the_most_spin_Å": 3.27, "neighbours": "4 C at 1.87 to 1.88 Å", "spin_on_each_atom": {"HSE06": 0.01, "DD-PBE0": 0.01, "r²SCAN": 0.009, "PBEsol": 0.011, "PBEsol on the mesh": 0.01}, "spin_in_its_sphere_in_HSE06": {"s": 0.003, "p": 0.004, "d": 0.003}, "isotropic_a_MHz": {"HSE06": -20.3, "DD-PBE0": -18.2, "r²SCAN": -17.0, "PBEsol": -15.4, "PBEsol on the mesh": -16.4}, "axial_b_MHz": {"HSE06": -1.84, "DD-PBE0": -1.72, "r²SCAN": -1.6, "PBEsol": -1.56, "PBEsol on the mesh": -1.53}, "principal_values_in_HSE06_MHz": [-24.0, -18.5, -18.4], "axis_of_b_in_HSE06": "0.92 0.33 0.22"}, {"nucleus": "¹³C", "count": 1, "place_Å": "1.37 -0.79 -0.14", "from_the_nearest_atom_with_the_most_spin_Å": 2.13, "neighbours": "1 C at 1.46 Å, 3 Si at 1.91 to 2.17 Å and 1 V at 2.13 Å", "spin_on_each_atom": {"HSE06": 0.062, "DD-PBE0": 0.064, "r²SCAN": 0.057, "PBEsol": 0.067, "PBEsol on the mesh": 0.07}, "spin_in_its_sphere_in_HSE06": {"p": 0.025}, "isotropic_a_MHz": {"HSE06": -9.45, "DD-PBE0": -9.17, "r²SCAN": -5.32, "PBEsol": -6.39, "PBEsol on the mesh": -6.21}, "core's_part_of_a_in_HSE06_MHz": -5.89, "axial_b_MHz": {"HSE06": 6.88, "DD-PBE0": 6.87, "r²SCAN": 6.44, "PBEsol": 6.67, "PBEsol on the mesh": 6.95}, "principal_values_in_HSE06_MHz": [-17.2, -15.5, 4.3], "axis_of_b_in_HSE06": "0.50 0.87 0.00"}, {"nucleus": "²⁹Si", "count": 2, "place_Å": "1.46 1.00 2.80", "from_the_nearest_atom_with_the_most_spin_Å": 4.09, "neighbours": "4 C at 1.87 to 1.90 Å", "spin_on_each_atom": {"HSE06": 0.011, "DD-PBE0": 0.013, "r²SCAN": 0.013, "PBEsol": 0.014, "PBEsol on the mesh": 0.014}, "spin_in_its_sphere_in_HSE06": {"s": 0.001, "p": 0.005, "d": 0.003}, "isotropic_a_MHz": {"HSE06": -10.9, "DD-PBE0": -12.2, "r²SCAN": -16.6, "PBEsol": -12.2, "PBEsol on the mesh": -15.2}, "axial_b_MHz": {"HSE06": -2.23, "DD-PBE0": -2.38, "r²SCAN": -2.42, "PBEsol": -2.36, "PBEsol on the mesh": -2.28}, "principal_values_in_HSE06_MHz": [-15.4, -8.8, -8.61], "axis_of_b_in_HSE06": "0.89 0.36 0.28"}, {"nucleus": "¹³C", "count": 2, "place_Å": "-0.21 2.09 -0.50", "from_the_nearest_atom_with_the_most_spin_Å": 1.89, "neighbours": "3 Si at 1.86 to 1.91 Å and 1 V at 1.89 Å", "spin_on_each_atom": {"HSE06": 0.024, "DD-PBE0": 0.032, "r²SCAN": 0.035, "PBEsol": 0.041, "PBEsol on the mesh": 0.042}, "spin_in_its_sphere_in_HSE06": {"s": -0.001, "p": 0.007}, "isotropic_a_MHz": {"HSE06": -7.04, "DD-PBE0": -3.9, "r²SCAN": 1.85, "PBEsol": 0.55, "PBEsol on the mesh": -0.27}, "core's_part_of_a_in_HSE06_MHz": -1.79, "axial_b_MHz": {"HSE06": 4.88, "DD-PBE0": 4.79, "r²SCAN": 5.08, "PBEsol": 4.59, "PBEsol on the mesh": 4.79}, "principal_values_in_HSE06_MHz": [-12.8, -11.0, 2.71], "axis_of_b_in_HSE06": "0.56 -0.11 0.82"}, {"nucleus": "¹³C", "count": 1, "place_Å": "-0.02 0.01 2.12", "from_the_nearest_atom_with_the_most_spin_Å": 2.92, "neighbours": "1 C at 1.44 Å and 3 Si at 1.90 to 1.99 Å", "spin_on_each_atom": {"HSE06": 0.035, "DD-PBE0": 0.039, "r²SCAN": 0.033, "PBEsol": 0.044, "PBEsol on the mesh": 0.041}, "spin_in_its_sphere_in_HSE06": {"p": 0.016}, "isotropic_a_MHz": {"HSE06": -2.86, "DD-PBE0": -3.42, "r²SCAN": -2.08, "PBEsol": -2.89, "PBEsol on the mesh": -3.26}, "core's_part_of_a_in_HSE06_MHz": -3.67, "axial_b_MHz": {"HSE06": 4.1, "DD-PBE0": 4.3, "r²SCAN": 4.12, "PBEsol": 4.44, "PBEsol on the mesh": 4.14}, "principal_values_in_HSE06_MHz": [-7.84, -6.08, 5.34], "axis_of_b_in_HSE06": "0.50 0.87 0.00"}], "agreement_between_methods": {"about": "Each is against HSE06. The overlap is 1 − Σ|s − s′|/Σ(|s| + |s′|) over all atoms, and is 1 where their spins are the same. The counts and the mean are over the shells above that have a principal value of 5 MHz or more in HSE06, and the mean is of the changes' sizes, in the principal value whose axis lies nearest to that of HSE06's largest.", "DD-PBE0": {"overlap_of_the_atoms'_spins": 0.94, "shells_with_the_same_sign_of_a": "7 of 7", "same_strongest_shell": true, "mean_change_in_the_largest_principal_value_percent": 10}, "r²SCAN": {"overlap_of_the_atoms'_spins": 0.89, "shells_with_the_same_sign_of_a": "6 of 7", "same_strongest_shell": false, "mean_change_in_the_largest_principal_value_percent": 37}, "PBEsol": {"overlap_of_the_atoms'_spins": 0.86, "shells_with_the_same_sign_of_a": "6 of 7", "same_strongest_shell": true, "mean_change_in_the_largest_principal_value_percent": 20}}, "host_crystal": {"space_group": "P6_3mc", "primitive_cell_Å": ["3.0779 0.0000 0.0000", "-1.5390 2.6655 0.0000", "0.0000 0.0000 10.0772"], "supercell_matrix": [[0, 4, 0], [2, -1, -1], [-5, -2, 0]], "nearest_image_Å": 12.3}, "run_times": ["a rough start in PBEsol or PBEsol+U, an HSE06 relaxation, and the couplings in HSE06 and then in the three other methods, and in PBEsol on a mesh, in VASP (161 atoms): 11,130 s on 16 vCPUs (AMD EPYC)."]}